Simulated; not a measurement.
{"pair": "C–Ti", "atomic_numbers": [6, 22], "series": ["Short-range repulsion between C and another atom", "Short-range repulsion between Ti and another atom"], "about": "The energy of two neutral atoms as they're pushed together, over that of the separate atoms in the same method. It sets how an ion scatters and slows in plasma etching, sputtering and implantation. Each value is that of the lowest electronic state found with the nuclei at rest. A real collision can be too fast to stay in that state, and can eject electrons, and in a solid the neighbours change the last few eV.", "method": "All-electron calculations in PySCF, spin-unrestricted, with scalar relativity (spin-free X2C), Gaussian nuclei, density fitting and no spin–orbit coupling. The basis is Dyall's uncontracted all-electron triple-zeta one, to which we added even-tempered diffuse functions, and d and f functions in its gaps. It has no counterpoise correction. Of the functionals, r²SCAN is the main one, and only ωB97M-V has a term for dispersion.", "search": "At each distance r²SCAN searched the spins and the numbers of filled σ, π, δ and φ orbitals, in the like double-zeta basis, with real orbitals and the symmetry C2v. It moved one electron at a time, tried the neighbouring distances' configurations and orbitals, and tried opposite spins on the two atoms. The other methods ranked up to twelve of its configurations within 2 eV of its lowest, in that basis. Its own lowest few and each of theirs were then run in the triple-zeta basis, where each method gives its lowest. They all start from r²SCAN's orbitals, so they can miss a state that it puts higher or lacks, as where Hartree–Fock would part the two spins further, or slide into another of the same symmetry. No solution's stability was tested, so one may be a saddle point, and too high. For each free atom, up to eight within 2 eV were run in every method. A d-block atom was also run from every high-spin filling of its s and d orbitals, and of their hybrids. Under about 100 eV, Hartree–Fock then made a like search of its own for the pair, and gives the lower of its two results. MP2 and CCSD(T) weren't run on that search's states.", "correlated_methods": "CCSD(T) is unrestricted MP2 in the triple-zeta basis, plus the difference between CCSD(T) and MP2 in the double-zeta one, without its highest empty orbitals. For the pair it's the lowest over the configurations that are lowest in r²SCAN, ωB97M-V or MP2. A run with an amplitude over 0.6 has broken down, and isn't counted, for the pair or for an atom. CCSD(T) also needs the same Hartree–Fock determinant in both bases. So under 100 eV it isn't given where a jump in the difference between their MP2 correlation energies suggests otherwise, as at about 0.2% of points. MP2 and CCSD(T) correlate all 28 electrons.", "formulas": "ZBL, Kr–C and Molière aren't calculations of this pair. They're the general screened Coulomb formulas that simulators of sputtering and implantation use, with the last two on Firsov's screening length, as in SDTrimSP's manual (Mutzke et al., report IPP 2019-02).", "numerical_checks": "A sample of 89 pairs was searched again, about twice as widely. Atoms with open d shells are the hardest to search, and there is one such atom in 39 of those pairs, and two in 14. Of the sample's 1845 distances, the second search was over 0.05 eV lower at 5 (at worst by 0.08 eV, for Mg–La at 2.2 Å, or 4% of its energy of 2.11 eV), and the first at 4 (at worst by 0.12 eV, for Br–Zr at 2 Å, or 7.1% of its energy of -1.67 eV). At 24 test geometries of 12 pairs, a much finer grid, exact integrals on the same density, and dropping fewer nearly dependent functions each moved r²SCAN's repulsion by at most 0.004 eV, and at most 0.7%.", "lab_check": "This sort of pair hasn't been checked against measurements, which we have only for pairs of noble gases. Pairs of noble gases missed our check against 26 curves of 14 pairs, which were fitted to the scattering of fast beams between 1954 and 1974, and mostly come from one review (Leonas, Sov. Phys. Usp. 15, 266 (1973)). At the middles of those curves, from 0.4 to 78 eV, r²SCAN's closest approach is off by a mean 5.4% (the mark was 5%, the signed mean is +3.7% and the worst 13%), CCSD(T)'s by 5.4% and the ZBL formula's by 9.7%. In its changes between pairs, of a mean 0.61 Å, r²SCAN is off by 21% (the mark was a third), with the right sign in 219 of the 222 over 0.1 Å.", "doubts": ["CCSD(T) puts the free Ti atom's configuration that is lowest in r²SCAN 0.9 eV over another. So the two methods' curves end in unlike atoms, and r²SCAN's last few eV are less sure, as are the formulas' errors against them."], "free_atoms_in_r²SCAN": {"C": {"spin": 2, "highest_filled_level_eV": -6.57}, "Ti": {"spin": 4, "highest_filled_level_eV": -2.77, "spin_in_other_methods": {"PBE0": 2, "ωB97M-V": 2, "Hartree–Fock": 2, "MP2": 2, "CCSD(T)": 2}}}, "energies_eV": [{"distance_Å": 0.1, "r²SCAN": 9692.8, "LDA": 9684.1, "PBE0": 9692.3, "ωB97M-V": 9694.9, "Hartree–Fock": 9702.5, "MP2": 9692.3, "CCSD(T)": 9695.2, "ZBL": 9442.2, "Kr–C": 9749.8, "Molière": 9307.2}, {"distance_Å": 0.125, "r²SCAN": 6803.9, "LDA": 6794.5, "PBE0": 6802.9, "ωB97M-V": 6805.3, "Hartree–Fock": 6813.3, "MP2": 6804.1, "CCSD(T)": 6806.2, "ZBL": 6577.5, "Kr–C": 6807.1, "Molière": 6511.0}, {"distance_Å": 0.15, "r²SCAN": 5015.4, "LDA": 5005.9, "PBE0": 5014.7, "ωB97M-V": 5017.1, "Hartree–Fock": 5025.2, "MP2": 5016.5, "CCSD(T)": 5018.4, "ZBL": 4808.9, "Kr–C": 4994.6, "Molière": 4784.1}, {"distance_Å": 0.2, "r²SCAN": 2952.7, "LDA": 2944.2, "PBE0": 2952.0, "ωB97M-V": 2954.1, "Hartree–Fock": 2961.0, "MP2": 2953.7, "CCSD(T)": 2955.2, "ZBL": 2821.9, "Kr–C": 2965.2, "Molière": 2851.2}, {"distance_Å": 0.25, "r²SCAN": 1850.2, "LDA": 1843.0, "PBE0": 1849.7, "ωB97M-V": 1851.3, "Hartree–Fock": 1856.9, "MP2": 1850.4, "CCSD(T)": 1851.8, "ZBL": 1795.3, "Kr–C": 1916.8, "Molière": 1859.1}, {"distance_Å": 0.3, "r²SCAN": 1219.6, "LDA": 1213.0, "PBE0": 1219.1, "ωB97M-V": 1220.5, "Hartree–Fock": 1225.5, "MP2": 1219.5, "CCSD(T)": 1220.8, "ZBL": 1205.2, "Kr–C": 1309.5, "Molière": 1289.5}, {"distance_Å": 0.35, "r²SCAN": 842.8, "LDA": 836.7, "PBE0": 842.5, "ωB97M-V": 843.7, "Hartree–Fock": 848.7, "MP2": 842.6, "CCSD(T)": 844.1, "ZBL": 841.5, "Kr–C": 930.1, "Molière": 935.5}, {"distance_Å": 0.4, "r²SCAN": 607.4, "LDA": 601.7, "PBE0": 607.1, "ωB97M-V": 608.3, "Hartree–Fock": 613.3, "MP2": 607.3, "CCSD(T)": 608.8, "ZBL": 605.7, "Kr–C": 679.9, "Molière": 701.9}, {"distance_Å": 0.45, "r²SCAN": 451.8, "LDA": 446.6, "PBE0": 451.6, "ωB97M-V": 452.8, "Hartree–Fock": 457.7, "MP2": 451.8, "CCSD(T)": 453.3, "ZBL": 447.0, "Kr–C": 508.4, "Molière": 540.2}, {"distance_Å": 0.5, "r²SCAN": 341.3, "LDA": 336.5, "PBE0": 341.1, "ωB97M-V": 342.2, "Hartree–Fock": 346.8, "MP2": 341.5, "CCSD(T)": 342.9, "ZBL": 336.6, "Kr–C": 387.2, "Molière": 424.0}, {"distance_Å": 0.6, "r²SCAN": 192.8, "LDA": 188.8, "PBE0": 192.6, "ωB97M-V": 193.4, "Hartree–Fock": 197.0, "MP2": 193.1, "CCSD(T)": 194.2, "ZBL": 200.6, "Kr–C": 234.7, "Molière": 272.6}, {"distance_Å": 0.7, "r²SCAN": 106.1, "LDA": 103.0, "PBE0": 105.9, "ωB97M-V": 106.6, "Hartree–Fock": 110.0, "MP2": 106.5, "CCSD(T)": 107.4, "ZBL": 125.7, "Kr–C": 148.9, "Molière": 182.3}, {"distance_Å": 0.8, "r²SCAN": 58.39, "LDA": 55.51, "PBE0": 58.24, "ωB97M-V": 58.81, "Hartree–Fock": 62.23, "MP2": 58.82, "CCSD(T)": 59.71, "ZBL": 81.84, "Kr–C": 98.02, "Molière": 125.1}, {"distance_Å": 0.9, "r²SCAN": 31.62, "LDA": 29.05, "PBE0": 31.49, "ωB97M-V": 31.97, "Hartree–Fock": 35.29, "MP2": 31.75, "CCSD(T)": 32.68, "ZBL": 54.87, "Kr–C": 66.4, "Molière": 87.47}, {"distance_Å": 1.0, "r²SCAN": 16.42, "LDA": 13.6, "PBE0": 16.04, "ωB97M-V": 16.22, "Hartree–Fock": 20.24, "MP2": 15.95, "CCSD(T)": 17.04, "ZBL": 37.66, "Kr–C": 46.04, "Molière": 62.0}, {"distance_Å": 1.1, "r²SCAN": 7.409, "LDA": 4.716, "PBE0": 7.008, "ωB97M-V": 7.164, "Hartree–Fock": 11.86, "MP2": 6.769, "CCSD(T)": 7.882, "ZBL": 26.35, "Kr–C": 32.54, "Molière": 44.42}, {"distance_Å": 1.2, "r²SCAN": 2.126, "LDA": -0.421, "PBE0": 1.785, "ωB97M-V": 1.94, "Hartree–Fock": 6.858, "MP2": 1.438, "CCSD(T)": 2.562, "ZBL": 18.73, "Kr–C": 23.36, "Molière": 32.1}, {"distance_Å": 1.3, "r²SCAN": -0.974, "LDA": -3.401, "PBE0": -1.217, "ωB97M-V": -1.043, "Hartree–Fock": 3.969, "MP2": -1.712, "CCSD(T)": -0.555, "ZBL": 13.51, "Kr–C": 16.98, "Molière": 23.37}, {"distance_Å": 1.4, "r²SCAN": -2.723, "LDA": -5.043, "PBE0": -2.838, "ωB97M-V": -2.626, "Hartree–Fock": 2.223, "MP2": -3.508, "CCSD(T)": -2.307, "ZBL": 9.872, "Kr–C": 12.47, "Molière": 17.11}], "closest_approach": {"about": "The turning point of a head-on collision with that energy in the centre-of-mass frame, by interpolating each method's energies.", "values": [{"energy_eV": 1, "distance_Å": {"r²SCAN": 1.23, "LDA": 1.166, "PBE0": 1.221, "ωB97M-V": 1.226, "MP2": 1.211, "CCSD(T)": 1.243, "ZBL": 2.257, "Kr–C": 2.302, "Molière": 2.374}, "formulas'_errors_in_%_of_r²SCAN's_distance": {"ZBL": 83.4, "Kr–C": 87.1, "Molière": 92.9}, "of_the_methods_but_Hartree–Fock": {"spread_in_%_of_r²SCAN's_distance": 6.2, "against_ZBL": "all stop the atoms closer together"}}, {"energy_eV": 3, "distance_Å": {"r²SCAN": 1.179, "LDA": 1.128, "PBE0": 1.171, "ωB97M-V": 1.175, "Hartree–Fock": 1.349, "MP2": 1.165, "CCSD(T)": 1.189, "ZBL": 1.816, "Kr–C": 1.895, "Molière": 1.986}, "formulas'_errors_in_%_of_r²SCAN's_distance": {"ZBL": 54.0, "Kr–C": 60.6, "Molière": 68.4}, "of_the_methods_but_Hartree–Fock": {"spread_in_%_of_r²SCAN's_distance": 5.2, "against_ZBL": "all stop the atoms closer together"}}, {"energy_eV": 10, "distance_Å": {"r²SCAN": 1.065, "LDA": 1.034, "PBE0": 1.061, "ωB97M-V": 1.062, "Hartree–Fock": 1.131, "MP2": 1.058, "CCSD(T)": 1.072, "ZBL": 1.396, "Kr–C": 1.473, "Molière": 1.576}, "formulas'_errors_in_%_of_r²SCAN's_distance": {"ZBL": 31.0, "Kr–C": 38.3, "Molière": 47.9}, "of_the_methods_but_Hartree–Fock": {"spread_in_%_of_r²SCAN's_distance": 3.5, "against_ZBL": "all stop the atoms closer together"}}, {"energy_eV": 30, "distance_Å": {"r²SCAN": 0.908, "LDA": 0.895, "PBE0": 0.908, "ωB97M-V": 0.91, "Hartree–Fock": 0.929, "MP2": 0.909, "CCSD(T)": 0.914, "ZBL": 1.063, "Kr–C": 1.124, "Molière": 1.221}, "formulas'_errors_in_%_of_r²SCAN's_distance": {"ZBL": 17.0, "Kr–C": 23.7, "Molière": 34.4}, "of_the_methods_but_Hartree–Fock": {"spread_in_%_of_r²SCAN's_distance": 2.0, "against_ZBL": "all stop the atoms closer together"}}, {"energy_eV": 100, "distance_Å": {"r²SCAN": 0.71, "LDA": 0.705, "PBE0": 0.71, "ωB97M-V": 0.711, "Hartree–Fock": 0.717, "MP2": 0.711, "CCSD(T)": 0.712, "ZBL": 0.752, "Kr–C": 0.795, "Molière": 0.862}, "formulas'_errors_in_%_of_r²SCAN's_distance": {"ZBL": 6.0, "Kr–C": 12.0, "Molière": 21.4}, "of_the_methods_but_Hartree–Fock": {"spread_in_%_of_r²SCAN's_distance": 1.0, "against_ZBL": "all stop the atoms closer together"}}, {"energy_eV": 300, "distance_Å": {"r²SCAN": 0.523, "LDA": 0.52, "PBE0": 0.523, "ωB97M-V": 0.523, "Hartree–Fock": 0.526, "MP2": 0.523, "CCSD(T)": 0.524, "ZBL": 0.521, "Kr–C": 0.55, "Molière": 0.577}, "formulas'_errors_in_%_of_r²SCAN's_distance": {"ZBL": -0.3, "Kr–C": 5.2, "Molière": 10.5}, "of_the_methods_but_Hartree–Fock": {"spread_in_%_of_r²SCAN's_distance": 0.7, "against_ZBL": "they disagree on the sign"}}, {"energy_eV": 1000, "distance_Å": {"r²SCAN": 0.3261, "LDA": 0.3253, "PBE0": 0.3261, "ωB97M-V": 0.3262, "Hartree–Fock": 0.3269, "MP2": 0.3261, "CCSD(T)": 0.3263, "ZBL": 0.3254, "Kr–C": 0.339, "Molière": 0.3391}, "formulas'_errors_in_%_of_r²SCAN's_distance": {"ZBL": -0.2, "Kr–C": 4.0, "Molière": 4.0}, "of_the_methods_but_Hartree–Fock": {"spread_in_%_of_r²SCAN's_distance": 0.3, "against_ZBL": "they disagree on the sign"}}, {"energy_eV": 3000, "distance_Å": {"r²SCAN": 0.1984, "LDA": 0.1981, "PBE0": 0.1984, "ωB97M-V": 0.1984, "Hartree–Fock": 0.1987, "MP2": 0.1984, "CCSD(T)": 0.1985, "ZBL": 0.1938, "Kr–C": 0.1988, "Molière": 0.1946}, "formulas'_errors_in_%_of_r²SCAN's_distance": {"ZBL": -2.3, "Kr–C": 0.2, "Molière": -1.9}, "of_the_methods_but_Hartree–Fock": {"spread_in_%_of_r²SCAN's_distance": 0.2, "against_ZBL": "all stop the atoms farther apart"}}]}, "momentum_transfer_cross_section": {"about": "The classical scattering integral of 1 − cos θ over the impact area, at that energy in the centre-of-mass frame, by our own quadrature. A calculated curve counts only where it's positive, so the pair's attraction is left out. The nuclear stopping is the energy that the moving atom loses to one at rest, integrated over the impact area, and so is that area times half its loss in a head-on collision. It's for the elements' mean masses, and leaves out electronic stopping.", "values": [{"energy_eV": 100, "area_Å²": {"r²SCAN": 1.88, "LDA": 1.85, "PBE0": 1.88, "ωB97M-V": 1.89, "MP2": 1.89, "CCSD(T)": 1.9, "ZBL": 2.23, "Kr–C": 2.5, "Molière": 2.96}, "formulas'_errors_in_%_of_r²SCAN's_area": {"ZBL": 18.6, "Kr–C": 32.7, "Molière": 57.4}, "nuclear_stopping": {"C on Ti": {"energy_in_the_laboratory_eV": 125, "eV_Å²": {"r²SCAN": 75.6, "ZBL": 89.6}}, "Ti on C": {"energy_in_the_laboratory_eV": 499, "eV_Å²": {"r²SCAN": 301.0, "ZBL": 357.0}}}}, {"energy_eV": 300, "area_Å²": {"r²SCAN": 1.09, "LDA": 1.08, "PBE0": 1.09, "ωB97M-V": 1.1, "MP2": 1.1, "CCSD(T)": 1.1, "ZBL": 1.12, "Kr–C": 1.25, "Molière": 1.43}, "formulas'_errors_in_%_of_r²SCAN's_area": {"ZBL": 2.6, "Kr–C": 14.5, "Molière": 31.2}, "nuclear_stopping": {"C on Ti": {"energy_in_the_laboratory_eV": 375, "eV_Å²": {"r²SCAN": 132.0, "ZBL": 135.0}}, "Ti on C": {"energy_in_the_laboratory_eV": 1496, "eV_Å²": {"r²SCAN": 524.0, "ZBL": 538.0}}}}, {"energy_eV": 1000, "area_Å²": {"r²SCAN": 0.474, "LDA": 0.471, "PBE0": 0.474, "ωB97M-V": 0.475, "MP2": 0.474, "CCSD(T)": 0.475, "ZBL": 0.467, "Kr–C": 0.514, "Molière": 0.539}, "formulas'_errors_in_%_of_r²SCAN's_area": {"ZBL": -1.4, "Kr–C": 8.5, "Molière": 13.8}, "nuclear_stopping": {"C on Ti": {"energy_in_the_laboratory_eV": 1251, "eV_Å²": {"r²SCAN": 190.0, "ZBL": 188.0}}, "Ti on C": {"energy_in_the_laboratory_eV": 4985, "eV_Å²": {"r²SCAN": 758.0, "ZBL": 747.0}}}}, {"energy_eV": 3000, "area_Å²": {"r²SCAN": 0.188, "LDA": 0.187, "PBE0": 0.188, "ωB97M-V": 0.188, "MP2": 0.188, "CCSD(T)": 0.188, "ZBL": 0.182, "Kr–C": 0.195, "Molière": 0.191}, "formulas'_errors_in_%_of_r²SCAN's_area": {"ZBL": -3.0, "Kr–C": 3.8, "Molière": 1.9}, "nuclear_stopping": {"C on Ti": {"energy_in_the_laboratory_eV": 3753, "eV_Å²": {"r²SCAN": 226.0, "ZBL": 219.0}}, "Ti on C": {"energy_in_the_laboratory_eV": 14956, "eV_Å²": {"r²SCAN": 900.0, "ZBL": 873.0}}}}]}, "electronic_states": {"about": "In r²SCAN. The screening is the energy as a share of the bare nuclei's repulsion. The spin is the excess of electrons with one spin over those with the other, or 2S. Where S² is well over S(S + 1), the determinant mixes several spin states, and its spin needn't be the true ground state's. Other methods' spins are given where their lowest configuration's differs. A dipole is positive if the second atom's end is. The next configuration's energy is over the lowest's, and is given only where one that was run lies within 1 eV. It has to differ in its numbers of σ, π, δ or φ electrons, or of doubly filled orbitals.", "values": [{"distance_Å": 0.1, "screening": 0.51, "electrons": "13 σ, 12 π, 3 δ", "spin": 2, "S²": 2.0, "highest_filled_level_eV": -2.28, "dipole_D": 2.15, "next_configuration_eV": 0.52, "starts_tried": 21}, {"distance_Å": 0.125, "screening": 0.447, "electrons": "14 σ, 12 π, 2 δ", "spin": 0, "S²": 1.0, "highest_filled_level_eV": -4.48, "dipole_D": 3.92, "spin_in_other_methods": {"LDA": 2, "PBE0": 2, "ωB97M-V": 2, "Hartree–Fock": 2, "MP2": 2, "CCSD(T)": 2}, "next_configuration_eV": 0.32, "starts_tried": 16}, {"distance_Å": 0.15, "screening": 0.396, "electrons": "14 σ, 12 π, 2 δ", "spin": 0, "S²": 1.0, "highest_filled_level_eV": -4.56, "dipole_D": 3.81, "spin_in_other_methods": {"LDA": 2, "PBE0": 2, "ωB97M-V": 2, "Hartree–Fock": 2, "MP2": 2, "CCSD(T)": 2}, "next_configuration_eV": 0.81, "starts_tried": 14}, {"distance_Å": 0.2, "screening": 0.311, "electrons": "14 σ, 12 π, 2 δ", "spin": 0, "S²": 1.0, "highest_filled_level_eV": -4.66, "dipole_D": 3.45, "spin_in_other_methods": {"LDA": 2, "PBE0": 2, "ωB97M-V": 2, "Hartree–Fock": 2, "MP2": 2, "CCSD(T)": 2}, "starts_tried": 12}, {"distance_Å": 0.25, "screening": 0.243, "electrons": "14 σ, 12 π, 2 δ", "spin": 0, "S²": 1.0, "highest_filled_level_eV": -4.69, "dipole_D": 3.0, "spin_in_other_methods": {"LDA": 2, "PBE0": 2, "ωB97M-V": 2, "Hartree–Fock": 2, "MP2": 2, "CCSD(T)": 2}, "starts_tried": 12}, {"distance_Å": 0.3, "screening": 0.192, "electrons": "14 σ, 12 π, 2 δ", "spin": 0, "S²": 1.0, "highest_filled_level_eV": -4.69, "dipole_D": 2.47, "spin_in_other_methods": {"LDA": 2, "PBE0": 2, "ωB97M-V": 2, "Hartree–Fock": 2, "MP2": 2, "CCSD(T)": 2}, "starts_tried": 12}, {"distance_Å": 0.35, "screening": 0.155, "electrons": "14 σ, 12 π, 2 δ", "spin": 0, "S²": 1.0, "highest_filled_level_eV": -4.42, "dipole_D": 1.79, "spin_in_other_methods": {"LDA": 2, "PBE0": 2, "ωB97M-V": 2, "Hartree–Fock": 2, "MP2": 2, "CCSD(T)": 2}, "starts_tried": 14}, {"distance_Å": 0.4, "screening": 0.128, "electrons": "14 σ, 12 π, 2 δ", "spin": 0, "S²": 1.0, "highest_filled_level_eV": -3.03, "dipole_D": 1.01, "spin_in_other_methods": {"LDA": 2, "PBE0": 2, "ωB97M-V": 2, "Hartree–Fock": 2, "MP2": 2, "CCSD(T)": 2}, "next_configuration_eV": 0.99, "starts_tried": 15}, {"distance_Å": 0.45, "screening": 0.107, "electrons": "14 σ, 12 π, 2 δ", "spin": 0, "S²": 1.0, "highest_filled_level_eV": -1.93, "dipole_D": 0.4, "spin_in_other_methods": {"LDA": 2, "PBE0": 2, "ωB97M-V": 2, "Hartree–Fock": 2, "MP2": 2, "CCSD(T)": 2}, "next_configuration_eV": 0.9, "starts_tried": 16}, {"distance_Å": 0.5, "screening": 0.0898, "electrons": "14 σ, 12 π, 2 δ", "spin": 0, "S²": 1.0, "highest_filled_level_eV": -1.28, "dipole_D": 0.2, "spin_in_other_methods": {"LDA": 2, "PBE0": 2, "ωB97M-V": 2, "Hartree–Fock": 2, "MP2": 2, "CCSD(T)": 2}, "next_configuration_eV": 0.81, "starts_tried": 16}, {"distance_Å": 0.6, "screening": 0.0609, "electrons": "15 σ, 12 π, 1 δ", "spin": 2, "S²": 2.0, "highest_filled_level_eV": -2.63, "dipole_D": -3.15, "next_configuration_eV": 0.05, "starts_tried": 19}, {"distance_Å": 0.7, "screening": 0.0391, "electrons": "15 σ, 12 π, 1 δ", "spin": 2, "S²": 2.0, "highest_filled_level_eV": -2.76, "dipole_D": -3.08, "next_configuration_eV": 0.45, "starts_tried": 18}, {"distance_Å": 0.8, "screening": 0.0246, "electrons": "15 σ, 12 π, 1 δ", "spin": 2, "S²": 2.0, "highest_filled_level_eV": -2.5, "dipole_D": -2.43, "next_configuration_eV": 0.77, "starts_tried": 18}, {"distance_Å": 0.9, "screening": 0.015, "electrons": "15 σ, 12 π, 1 δ", "spin": 2, "S²": 2.0, "highest_filled_level_eV": -1.73, "dipole_D": 1.7, "spin_in_other_methods": {"LDA": 0}, "next_configuration_eV": 0.27, "starts_tried": 17}, {"distance_Å": 1.0, "screening": 0.00864, "electrons": "16 σ, 12 π", "spin": 0, "S²": 0.35, "highest_filled_level_eV": -2.65, "dipole_D": 0.88, "spin_in_other_methods": {"Hartree–Fock": 2}, "next_configuration_eV": 0.28, "starts_tried": 14}, {"distance_Å": 1.1, "screening": 0.00429, "electrons": "16 σ, 12 π", "spin": 0, "S²": 0.14, "highest_filled_level_eV": -2.94, "dipole_D": 2.81, "spin_in_other_methods": {"Hartree–Fock": 2}, "next_configuration_eV": 0.71, "starts_tried": 12}, {"distance_Å": 1.2, "screening": 0.00134, "electrons": "16 σ, 12 π", "spin": 0, "S²": 0.03, "highest_filled_level_eV": -3.22, "dipole_D": 4.27, "next_configuration_eV": 0.8, "starts_tried": 24}, {"distance_Å": 1.3, "screening": -0.000666, "electrons": "16 σ, 12 π", "spin": 0, "S²": 0.09, "highest_filled_level_eV": -3.49, "dipole_D": 5.07, "next_configuration_eV": 0.64, "starts_tried": 26}, {"distance_Å": 1.4, "screening": -0.00201, "electrons": "16 σ, 12 π", "spin": 0, "S²": 0.2, "highest_filled_level_eV": -3.72, "dipole_D": 5.39, "spin_in_other_methods": {"Hartree–Fock": 2}, "next_configuration_eV": 0.38, "starts_tried": 28}]}, "convergence_with_the_basis": [{"distance_Å": 0.2, "r²SCAN_eV": {"double_zeta": 2960.2, "triple_zeta": 2952.7, "quadruple_zeta": 2952.2}, "triple_over_quadruple_in_%": 0.0}, {"distance_Å": 0.5, "r²SCAN_eV": {"double_zeta": 347.4, "triple_zeta": 341.3, "quadruple_zeta": 341.0}, "triple_over_quadruple_in_%": 0.1}, {"distance_Å": 0.9, "r²SCAN_eV": {"double_zeta": 32.6, "triple_zeta": 31.62, "quadruple_zeta": 31.51}, "triple_over_quadruple_in_%": 0.4}, {"distance_Å": 1.2, "r²SCAN_eV": {"double_zeta": 2.291, "triple_zeta": 2.126, "quadruple_zeta": 2.108}, "triple_over_quadruple_in_%": 0.8}], "against_VASP": {"about": "How close VASP's PAW files can come. These are other runs than those above: r²SCAN without spin and with Fermi smearing of 0.3 eV, for the pair and its atoms, so that both codes treat spin and occupations alike. The values are free energies. VASP had its PBE-made files, a cubic box of 11 Å and the stated cutoff. Its error is against PySCF with all electrons, and includes those of its frozen cores, its overlapping spheres, its cutoff and its box, and that of PySCF's basis. The box's reached 3.5% in tests with Cs, at 3 eV. VASP's error is given as a percentage only where the all-electron repulsion is over 3 eV. A null is a run that didn't converge or finish, as VASP's may not where its spheres overlap far.", "values": [{"distance_Å": 0.6, "all_electrons_eV": 190.7, "VASP_eV": {"C and Ti at 400 eV": 119.8, "C and Ti_pv at 400 eV": 194.3, "C_h_GW and Ti_sv_GW at 900 eV": 180.5}, "error_in_%": {"C and Ti at 400 eV": -37.2, "C and Ti_pv at 400 eV": 1.9, "C_h_GW and Ti_sv_GW at 900 eV": -5.3}}, {"distance_Å": 0.7, "all_electrons_eV": 104.2, "VASP_eV": {"C and Ti at 400 eV": 79.79, "C and Ti_pv at 400 eV": 114.2, "C_h_GW and Ti_sv_GW at 900 eV": 98.82}, "error_in_%": {"C and Ti at 400 eV": -23.4, "C and Ti_pv at 400 eV": 9.6, "C_h_GW and Ti_sv_GW at 900 eV": -5.1}}, {"distance_Å": 0.8, "all_electrons_eV": 56.51, "VASP_eV": {"C and Ti at 400 eV": 52.8, "C and Ti_pv at 400 eV": 65.24, "C_h_GW and Ti_sv_GW at 900 eV": 53.46}, "error_in_%": {"C and Ti at 400 eV": -6.6, "C and Ti_pv at 400 eV": 15.5, "C_h_GW and Ti_sv_GW at 900 eV": -5.4}}, {"distance_Å": 0.9, "all_electrons_eV": 29.68, "VASP_eV": {"C and Ti at 400 eV": 33.93, "C and Ti_pv at 400 eV": 35.74, "C_h_GW and Ti_sv_GW at 900 eV": 28.23}, "error_in_%": {"C and Ti at 400 eV": 14.3, "C and Ti_pv at 400 eV": 20.4, "C_h_GW and Ti_sv_GW at 900 eV": -4.9}}, {"distance_Å": 1.0, "all_electrons_eV": 14.19, "VASP_eV": {"C and Ti at 400 eV": 20.55, "C and Ti_pv at 400 eV": 18.38, "C_h_GW and Ti_sv_GW at 900 eV": 13.74}, "error_in_%": {"C and Ti at 400 eV": 44.8, "C and Ti_pv at 400 eV": 29.5, "C_h_GW and Ti_sv_GW at 900 eV": -3.2}}, {"distance_Å": 1.1, "all_electrons_eV": 5.235, "VASP_eV": {"C and Ti at 400 eV": 11.1, "C and Ti_pv at 400 eV": 8.173, "C_h_GW and Ti_sv_GW at 900 eV": 5.124}, "error_in_%": {"C and Ti at 400 eV": 112.1, "C and Ti_pv at 400 eV": 56.1, "C_h_GW and Ti_sv_GW at 900 eV": -2.1}}, {"distance_Å": 1.2, "all_electrons_eV": -0.031, "VASP_eV": {"C and Ti at 400 eV": 4.439, "C and Ti_pv at 400 eV": 1.945, "C_h_GW and Ti_sv_GW at 900 eV": -0.059}}, {"distance_Å": 1.3, "all_electrons_eV": -3.145, "VASP_eV": {"C and Ti at 400 eV": -0.182, "C and Ti_pv at 400 eV": -1.944, "C_h_GW and Ti_sv_GW at 900 eV": -3.153}}, {"distance_Å": 1.4, "all_electrons_eV": -4.928, "VASP_eV": {"C and Ti at 400 eV": -3.179, "C and Ti_pv at 400 eV": -4.264, "C_h_GW and Ti_sv_GW at 900 eV": -4.927}}, {"distance_Å": 1.5, "all_electrons_eV": -5.845, "VASP_eV": {"C and Ti at 400 eV": -4.9, "C and Ti_pv at 400 eV": -5.485, "C_h_GW and Ti_sv_GW at 900 eV": -5.838}}, {"distance_Å": 1.6, "all_electrons_eV": -6.196, "VASP_eV": {"C and Ti at 400 eV": -5.71, "C and Ti_pv at 400 eV": -5.984, "C_h_GW and Ti_sv_GW at 900 eV": -6.185}}, {"distance_Å": 1.8, "all_electrons_eV": -5.952, "VASP_eV": {"C and Ti at 400 eV": -5.825, "C and Ti_pv at 400 eV": -5.855, "C_h_GW and Ti_sv_GW at 900 eV": -5.939}}]}, "run_times": ["a free atom's levels in PySCF, in r²SCAN and then Hartree–Fock, to choose its frozen core, 2 runs (1 atoms): 2 to 5 s each on 16 vCPUs (AMD EPYC).", "all-electron runs of a free atom in PySCF: a search of its configurations in r²SCAN, and then LDA, PBE0, ωB97M-V, Hartree–Fock, MP2 and CCSD(T), 2 runs (1 atoms): 6 to 155 s each on 16 vCPUs (AMD EPYC).", "all-electron runs of the pair at each distance in PySCF: a search of its configurations in r²SCAN, and then LDA, PBE0, ωB97M-V, Hartree–Fock, MP2 and CCSD(T) (2 atoms): 3,917 s on 16 vCPUs (AMD EPYC).", "a search of the pair's configurations, in all-electron Hartree–Fock in PySCF (2 atoms): 147 s on 16 vCPUs (AMD EPYC).", "all-electron runs of a free atom in PySCF, from each high-spin filling of its s and d orbitals: r²SCAN, LDA, PBE0, ωB97M-V, Hartree–Fock, MP2 and CCSD(T) (1 atoms): 157 s on 16 vCPUs (AMD EPYC).", "all-electron r²SCAN single points without spin in PySCF, of the pair and its atoms (2 atoms): 70 s on 16 vCPUs (AMD EPYC)."]}